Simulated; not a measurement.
{"formula": "Ag2CdSiSe2S2", "space_group": "C2", "property": "Bader charges", "method": {"name": "r²SCAN, with Bader's analysis of the density", "program": "our DFT code", "known_error": "In our tests on over 100 crystals, our DFT code's and VASP's mean charges of an element differed by 0.01 e in the median, and by about 0.3 e at most, in perchlorates, where our DFT code's match a calculation with all the electrons."}, "notes": ["A Bader charge is not an oxidation state: in a salt it's usually smaller, and in an alloy it also counts how the atoms share the space.", "Our own script averages the atoms' charges, and gives any maximum of the density on a bond between two like atoms of a non-metal or metalloid to those atoms.", "The remaining notes are on the crystal's structure and ground state.", "r²SCAN puts Cu's and Ag's filled d levels too high, so such a compound's gap is typically 0.6 to 1.1 eV too narrow, and can close."], "values": {"mean_charges_e": {"Ag": 0.39, "Cd": 0.91, "Si": 2.44, "Se": -0.94, "S": -1.13}, "mean_basin_volumes_Å3": {"Ag": 22.6, "Cd": 21.4, "Si": 7.4, "Se": 31.5, "S": 27.0}}, "structure": {"cell": {"a": 13.061, "b": 5.675, "c": 5.685, "beta": 115.06}, "sites": [["Ag", "4c", 0.2498, 0, 0.2875], ["Cd", "2a", 0, 0.5184, 0], ["Si", "2b", 0, 0.0255, 0.5], ["Se", "4c", 0.1207, 0.7959, 0.8344], ["S", "4c", 0.1065, 0.2337, 0.3819]], "relaxed_in": "r²SCAN", "starting_structure": "a calculated one from the Open Quantum Materials Database"}, "ground_state": {"method": "r²SCAN", "program": "our DFT code", "energy_above_hull_meV_per_atom": 33, "magnetic_order": "none"}, "run_times": {"this_property": ["Our DFT code, r²SCAN single point with Bader charges (8 atoms, 200 k-points): 25 s on 4 vCPUs (AMD EPYC)."]}}